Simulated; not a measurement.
{"formula": "SrGa2As2", "space_group": "P2/m", "property": "point defect", "of": {"defect": "Sr vacancy", "site": ["Sr", "1a", 0, 0, 0]}, "method": {"name": "r²SCAN supercell at one k-point, searched from several starting structures in PBEsol, corrected for its size, and set against HSE06's band edges", "program": "VASP 6.6.1, with our DFT code for the band edges and the permittivity, and pydefect 0.10.1 for the correction"}, "notes": ["Charges from +2 to −2 were calculated, in a supercell of 60 atoms whose images lie 9.6 Å apart. There, at one mean-value k-point, away from Γ, VASP relaxed twelve defect structures with PBEsol, and then, with r²SCAN, the best at each charge that the defect held. A relaxation stops, often at its first step in the second functional, once it is predicted to gain under 4 meV more in the first or 8 meV in the second, and that gain is counted. One that runs out of steps may have up to 50 meV left. The size correction (after Kumagai and Oba) uses a static permittivity of 16.7 to 18.6 by axis. Of three sites it is on the one that is lowest at a charge of 0, by 0.14 and 0.15 eV in PBEsol. Its other charges were started only there, and on another site its levels may differ.", "Two or more of the vacancy's holes can bond the anions around it in many ways, and the search began from few of those. In our tests on cations' vacancies a wider one lowered some states by over 1 eV, and changed the stable charges of 25 of 38, mostly by adding a positive one low in the gap. So at the charges that hold that many holes the energy may be too high, and a stable charge or a level may be missing or wrong. Whether a charge more positive than −1 is stable isn't known, since that turns on an energy that this method can't give."], "caution": "Some of these results are doubtful; see the notes after them.", "structure": {"cell": {"a": 9.621, "b": 4.056, "c": 12.559, "beta": 95.84}, "sites": [["Sr", "1a", 0, 0, 0], ["Sr", "1g", 0.5, 0, 0.5], ["Sr", "2n", 0.2011, 0.5, 0.2758], ["Ga", "2m", 0.1077, 0, 0.5633], ["Ga", "2m", 0.4, 0, 0.0533], ["Ga", "2n", 0.196, 0.5, 0.8238], ["Ga", "2n", 0.3932, 0.5, 0.7198], ["As", "2m", 0.0522, 0, 0.7576], ["As", "2m", 0.4504, 0, 0.2536], ["As", "2n", 0.244, 0.5, 0.0236], ["As", "2n", 0.2594, 0.5, 0.5343]], "relaxed_in": "r²SCAN", "starting_structure": "a calculated one from the Materials Project"}, "values": {"host_band_gap_eV": 0.83, "stable_charges": [-1, -2], "further_charges_may_be_stable": true, "transition_levels": [{"charges": "-1/-2", "above_valence_band_eV": null, "below_conduction_band_eV": null}], "formation_energy_with_fermi_level_at_valence_band_top_eV": {"-1": null, "-2": 1.32}, "formation_energy_with_fermi_level_in_mid_gap_eV": 0.5, "growth_for_these_energies": {"favours_the_defect": "most", "chemical_potentials_from_elements_at_0_K_eV": {"Sr": -2.13}, "in_equilibrium_with": ["solid GaAs from the Materials Project"]}, "opposite_growth": {"chemical_potentials_from_elements_at_0_K_eV": {"Sr": -1.92}, "in_equilibrium_with": ["solid SrGa₄ from the Materials Project", "solid Sr₃GaAs₃ from the Materials Project"], "adds_to_formation_energy_eV": 0.21}}, "ground_state": {"method": "r²SCAN", "program": "our DFT code", "energy_above_hull_meV_per_atom": 0, "magnetic_order": "none"}, "notes_on_the_results": {"notes": ["Aligned by the mean electrostatic potential, HSE06's valence-band top lies 0.13 eV below r²SCAN's, and its conduction-band bottom 0.13 eV above r²SCAN's, whose gap is 0.57 eV with the supercell's settings. Unless it is said below, a deep level stays put while those edges move, so its depth changes by that edge's shift.", "The level (−1/−2) isn't settled: at a charge of −1, its hole might trap itself in so polar a crystal, and no distortion that would trap it was calculated. It isn't known whether the defect can turn positive.", "At a charge of −2, its 6 nearest As (at first 3.09 to 3.14 Å away) move about 0.05 Å inwards, and its 4 nearest Ga (at first 3.66 Å away) move about 0.05 Å inwards.", "These further numbers aren't settled. A state at a charge of −1 isn't counted, since a carrier might trap itself more deeply. If it is counted, then by r²SCAN's own states, at 0, −1 and −2, (0/−1) lies 0.28 eV inside the valence band, and (−1/−2) lies 0.12 eV inside the valence band. A carrier in a wide orbital is counted from its band edge there, and moves with it from r²SCAN to HSE06. The energy of so spread a hole depends on the cell. At its one k-point, the perfect crystal's highest filled level lies 0.52 eV below the valence-band top.", "These numbers aren't settled, and are only for information. With the Fermi level at the valence-band top, the formation energy came out at 1.25 eV or less at a charge of 0 and 1.26 eV or less at −1. A bound isn't a run's energy, but that of the next charge with a weakly bound carrier added.", "With the Fermi level less than 0.16 eV below the conduction-band bottom its energy is below zero, so it would form until it had pushed the Fermi level back.", "The remaining notes are on the crystal's structure and ground state.", "At its size, the gap in r²SCAN is typically 20 to 40% too narrow, by our tests, and can be under half the real one."], "on_the_method": {"known_error": "This sort of defect wasn't checked systematically, but donors' levels deeper than 0.1 eV were 0.4 eV from measured ones on average, and anion vacancies' 0.6 eV; formation energies were 0.5 eV off for Schottky and Frenkel pairs, nearly all in halides, and a like calculation of neutral oxygen vacancies was 0.8 eV off."}}, "run_times": {"this_property": ["Our DFT code, r²SCAN single point (20 atoms, 24 k-points): 19 s on 4 vCPUs (Intel Xeon 6975P-C).", "Our DFT code, HSE06 single point with band energies (20 atoms, 36 k-points, bands at 2 k-points): 31 min on 32 vCPUs (AMD EPYC).", "Our DFT code, r²SCAN single point with band energies (20 atoms, 48 k-points, bands at 4 k-points): 12 s on 16 vCPUs (AMD EPYC).", "Our DFT code, r²SCAN DFPT Γ-point phonons, permittivity and Born charges with their ground state (20 atoms, 84 k-points, further k-points of its own for the field's response): 9.8 min on 16 vCPUs (AMD EPYC).", "pydefect, finite-size charge corrections, 10 runs: 2 s each on 4 vCPUs, summing to 20 s.", "Its runs, timed or not, include those on the perfect crystal, and any on an element, but not those behind its hull of competing phases."]}}